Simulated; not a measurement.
{"molecule": "WOCl4(NCMe)", "what": "The cross section and rate for the ionisation of (acetonitrile)tetrachlorooxotungsten by electrons, with its polarisability, in the gas", "formula": "C2H3Cl4NOW", "ligands": {"NCMe": "acetonitrile"}, "about": "Each species is calculated as one molecule in vacuum, in its lowest form found. Molecules are chosen to fill series, and some have never been made.", "series": ["The ions of WOCl4L (L neutral), in the gas"], "method": {"structure": "The lowest form found of the neutral, a singlet, from starts that the learned potential OrbMol-v2 proposed. It was relaxed in ωB97X-D3(BJ), in PySCF.", "cross_section": "The binary-encounter-Bethe (BEB) model of Kim and Rudd (Phys. Rev. A 50, 3954), a formula with no fitted constant, on the binding and kinetic energies of Hartree–Fock orbitals from PySCF 2.15.1. Those are in def2-TZVP. The level with the largest share (84%) of the orbital that ωB97X-D3(BJ)'s ion lacks is moved to ωB97M-V's vertical ionisation energy, as is any that lies above that, and the others keep Hartree–Fock's energies, which are often too deep. The rates depend strongly on those levels, so they're rougher than the peak. It's the total over all the ions that a collision gives, but leaves out excitation followed by autoionisation. Orbitals of like energies are listed together. Atoms beyond Ne have that basis uncontracted, and SBKJC core potentials, after Huo and Kim (Chem. Phys. Lett. 319, 576). Ionisation from those cores is left out.", "on_G₀W₀'s_levels": "The same sum, on ωB97X-D3(BJ)'s orbitals in that basis, with their binding energies from PySCF's G₀W₀ (density-fitted, by analytic continuation), and with no level moved. Each estimates a band of the photoelectron spectrum, without spin–orbit coupling, though beyond about 20 eV a real band often breaks up into satellites. Levels that DFT puts deeper than 40 eV only keep DFT's energies, and are marked so. A level's make-up is Löwdin's, in the free atoms' orbitals.", "dipole_and_polarisability": "ωB97M-V without its VV10 term, in PySCF, with all electrons in x2c-TZVPPall and diffuse functions. The polarisability is the electronic part alone, from the dipole in small static fields."}, "checks_against_measurements": ["On 1 measured peak cross section of a transition metal's compound, BEB on Hartree–Fock's levels is off by 0.30 Å² (2.0%), but that is too few to judge. BEB on G₀W₀'s levels is off by 9.7%.", "The rates, and the cross sections away from the peak, aren't checked.", "On 23 measured first photoelectron bands of transition metals' compounds (mostly closed shells), G₀W₀ is off by a mean of 0.25 eV (2.6%) and at most 0.7 eV, which passes the limit of 5% that was set beforehand. Their deeper levels aren't checked.", "On 16 measured polarisabilities (of hydrides, halides, three metallocenes and OsO4), ωB97M-V is off by a mean of 0.31 Å³ (3.6%), which passes the limit of 6% that was set beforehand, as do its trends. It had no case like this one, so this counts as unchecked."], "vertical_ionisation_energy_eV": {"ωB97M-V": 10.48, "PBE0-D3(BJ)": 10.0, "r²SCAN-D4": 9.74, "B2GP-PLYP-D3(BJ)": 10.32}, "Hartree–Fock_orbitals_[binding_eV,kinetic_eV,electrons]": [[11.4, 26.3, 2, "moved to the ionisation energy"], [12.1, 26.5, 4], [12.3, 24.1, 2], [12.3, 30.2, 4], [12.9, 25.5, 2], [13.8, 27.3, 4], [14.8, 38.0, 4], [14.9, 21.2, 2], [15.5, 40.5, 2], [15.9, 28.9, 2], [16.5, 44.5, 4], [16.8, 50.8, 2], [18.3, 27.1, 4], [19.0, 44.2, 2], [20.7, 44.4, 2], [29.2, 15.9, 6], [29.6, 38.1, 2], [30.0, 15.0, 2], [35.1, 76.9, 2], [35.5, 66.5, 2], [58.9, 50.3, 6], [99.3, 37.0, 2], [308.5, 435.8, 4], [425.5, 602.0, 2], [561.6, 794.6, 2]], "BEB_cross_section_Å²": {"12 eV": 0.203, "15 eV": 2.18, "20 eV": 7.19, "30 eV": 14.6, "50 eV": 21.1, "70 eV": 22.6, "100 eV": 22.2, "200 eV": 17.8, "500 eV": 10.5, "1000 eV": 6.38}, "its_peak": {"eV": 77, "Å²": 22.7}, "BEB_rate_coefficient_for_Maxwellian_electrons_m³_per_s": {"kT = 2 eV": {"value": 3.1e-16, "with_the_methods'_highest_and_lowest_ionisation_energies": [3.1e-16, 3.7e-16]}, "kT = 3 eV": {"value": 3.2e-15, "with_the_methods'_highest_and_lowest_ionisation_energies": [3.2e-15, 3.5e-15]}, "kT = 5 eV": {"value": 2.5e-14, "with_the_methods'_highest_and_lowest_ionisation_energies": [2.5e-14, 2.6e-14]}, "kT = 10 eV": {"value": 1.4e-13, "with_the_methods'_highest_and_lowest_ionisation_energies": [1.4e-13, 1.5e-13]}}, "on_G₀W₀'s_levels": {"G₀W₀_levels_[binding_eV,kinetic_eV,electrons,make-up]": [[10.4, 26.6, 2, "100% Cl 3p"], [11.1, 26.1, 6, "96% Cl 3p"], [11.3, 31.3, 4, "84% Cl 3p"], [11.7, 27.0, 2, "92% Cl 3p"], [12.6, 27.3, 4, "84% Cl 3p"], [13.4, 56.5, 2, "52% O 2p, 24% Cl 3p"], [13.5, 22.4, 2, "70% Cl 3p, 30% W 5d"], [13.9, 40.7, 4, "41% N 2p, 29% C 2p"], [14.2, 29.6, 2, "61% Cl 3p, 31% W 5d"], [14.6, 44.1, 4, "43% O 2p, 34% W 5d"], [14.7, 35.9, 2, "52% Cl 3p"], [16.9, 39.1, 2, "37% C 2p, 25% N 2p"], [17.0, 35.0, 2, "46% C 2p"], [17.3, 27.9, 2, "62% C 2p, 25% H 1s"], [18.7, 42.8, 2, "40% C 2p"], [24.4, 16.0, 6, "94% Cl 3s"], [25.1, 16.0, 2, "75% Cl 3s"], [26.1, 38.7, 2, "45% C 2s, 23% C 2p"], [29.1, 82.6, 2, "74% O 2s"], [30.2, 63.0, 2, "40% N 2s, 26% C 2s"], [52.6, 50.2, 6, "97% W 5p", "DFT's"], [88.4, 37.4, 2, "97% W 5s", "DFT's"], [282.2, 435.3, 4, "99% C 1s", "DFT's"], [393.8, 601.2, 2, "99% N 1s", "DFT's"], [524.8, 793.9, 2, "100% O 1s", "DFT's"]], "BEB_cross_section_Å²": {"12 eV": 0.673, "15 eV": 3.79, "20 eV": 10.0, "30 eV": 18.5, "50 eV": 25.3, "70 eV": 26.6, "100 eV": 25.8, "200 eV": 20.4, "500 eV": 11.9, "1000 eV": 7.19}, "its_peak": {"eV": 72, "Å²": 26.7}, "BEB_rate_coefficient_for_Maxwellian_electrons_m³_per_s": {"kT = 2 eV": 5.3e-16, "kT = 3 eV": 4.9e-15, "kT = 5 eV": 3.5e-14, "kT = 10 eV": 1.8e-13}, "agreement": "Its first level, at 10.42 eV, is 1% below ωB97M-V's vertical ionisation energy. Its peak is 18% above that on Hartree–Fock's levels, and its rate at kT = 3 eV is 55% above theirs."}, "in_ωB97M-V": {"dipole_moment_D": 7.8, "mean_polarisability_Å³": 20.5}, "atoms_in_ωB97X-D3(BJ)_Å": "W 0.000 0.000 0.000; O -1.353 0.772 -0.587; Cl 0.995 1.768 1.088; Cl 1.430 0.362 -1.768; Cl -0.393 -2.112 -0.829; Cl -0.829 -0.704 2.029; C 4.063 -2.335 1.754; C 2.882 -1.653 1.245; N 1.956 -1.119 0.846; H 4.168 -2.131 2.820; H 3.956 -3.409 1.597; H 4.946 -1.974 1.224", "run_times": ["ωB97X-D3(BJ) relaxations of a neutral species, with its vibrations, and its single points in four functionals and with spin–orbit coupling, and its ions at that structure, its Hartree–Fock orbitals and its dipole in small fields, in PySCF (12 atoms): 2,662 s on 8 vCPUs (AMD EPYC).", "ωB97X-D3(BJ) single points of a neutral and its cation, with the neutral's Hartree–Fock orbitals and G0W0 levels, in PySCF (12 atoms): 409 s on 8 vCPUs (AMD EPYC)."]}